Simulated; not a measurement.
{"formula": "RuRh3In4", "space_group": "P4/mmm", "property": "Mössbauer parameters", "of": {"nucleus": "99Ru"}, "method": {"name": "r²SCAN", "program": "dft", "known_error": "In our tests its isomer shifts missed 11 measured ones by 0.06 mm/s on average, of a range of 1.9."}, "notes": ["The parameters are for atoms at rest. Velocities are for the γ ray of 89.4 keV. The coupling is eQVzz, for the excited level's tabulated quadrupole moment Q of +231 mb (Stone, IAEA, INDC(NDS)-0833, 2021).", "The isomer shift is against Ru metal, from the density at the nucleus by a straight line that is fitted to the measured shifts of 11 sites. Four of those are complex ions, which we calculated in salts of our own choice. We haven't compared this nucleus's calculated couplings with measured ones.", "Spin–orbit coupling is left out, which can move the gradients at and beside In. In our tests it moved some heavy elements' by next to nothing, and Bi's in Bi₂Se₃ by over half."], "values": {"sites": {"Ru": {"isomer_shift_mm_per_s": -0.8, "quadrupole_coupling_mm_per_s": 0.23, "Vzz_1e21_V_per_m2": 2.97, "asymmetry": 0, "Vzz_axis": "along c"}}}, "structure": {"cell": {"a": 3.208, "c": 12.762}, "sites": [["Ru", "1a", 0, 0, 0], ["Rh", "1b", 0, 0, 0.5], ["Rh", "2g", 0, 0, 0.2515], ["In", "2h", 0.5, 0.5, 0.1227], ["In", "2h", 0.5, 0.5, 0.3741]], "relaxed_in": "r²SCAN", "starting_structure": "a calculated one from the Alexandria database"}, "ground_state": {"method": "r²SCAN", "program": "dft", "energy_above_hull_meV_per_atom": 31, "magnetic_order": "none"}, "notes_on_the_results": {"notes": ["By Löwdin's projections, Ru's d orbitals hold 7.66 electrons, and dxy + dx²−y² − (dxz + dyz)/2 − dz² is −0.01, with z along the axis of Vzz. These counts move charge from anions to cations, so they compare only between sites with like neighbours, and to about 0.03 electron. A positive imbalance makes Vzz more positive, but uneven p orbitals, which aren't counted, often outweigh it."]}, "run_times": {"this_property": ["r²SCAN single point with electric field gradients (8 atoms, 3,240 k-points): 15 s on 16 vCPUs (AMD EPYC).", "r²SCAN single point with electric field gradients (8 atoms, 1,452 k-points): 27 s on 4 vCPUs (AMD EPYC).", "r²SCAN single point (8 atoms, 676 k-points): 15 s on 4 vCPUs (AMD EPYC).", "Together these used 6.8 vCPU-minutes."]}}